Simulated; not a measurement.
{"formula": "Rh6Zn5Ge", "space_group": "Cmmm", "property": "band gap", "method": {"name": "HSE06, without phonons or spin–orbit coupling", "program": "dft", "known_error": "In our tests HSE06 closed several narrow gaps, of up to 0.3 eV, and an optical one of 0.75 eV. A zero can also be false where the real crystal has a lower symmetry."}, "values": {"band_gap_eV": 0.0}, "structure": {"cell": {"a": 4.224, "b": 12.67, "c": 5.971}, "sites": [["Rh", "4k", 0, 0, 0.2581], ["Rh", "8n", 0, 0.3374, 0.2521], ["Zn", "2b", 0.5, 0, 0], ["Zn", "4i", 0, 0.1674, 0], ["Zn", "4j", 0, 0.1727, 0.5], ["Ge", "2c", 0.5, 0, 0.5]], "relaxed_in": "r²SCAN", "starting_structure": "a calculated one from the Alexandria database"}, "ground_state": {"method": "r²SCAN", "program": "dft", "energy_above_hull_meV_per_atom": 0, "band_gap_eV": 0.0, "magnetic_order": "none"}, "run_times": {"this_property": ["HSE06 single point with band energies (12 atoms, 135 k-points, bands at 12 k-points): 48 s on 16 vCPUs (AMD EPYC)."]}}